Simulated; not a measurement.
{"formula": "YZn", "space_group": "Pm-3m", "property": "electron–phonon coupling and superconductivity", "method": {"name": "Harmonic phonons and their coupling to the electrons by linear response in r²SCAN, without spin–orbit coupling, and then the isotropic Eliashberg equations, with an assumed μ* of 0.13, the conventional value (arXiv:cond-mat/9604124), which we take at the phonons' root mean square energy", "program": "dft", "known_error": "In our tests on 39 superconductors it gave 0.3 to 5.5 times the measured transition temperature, and typically 1.3 times, on 20 its λ was typically 1.5 times the value inferred from experiment, and a few metals that hardly superconduct, or don't, got transitions of up to 12 K."}, "notes": ["The mesh of phonons stands for a supercell 15 Å wide. The electrons' smearing of 0.4 eV, with which the phonons were calculated, can hide a weak charge-density wave. For the sums over the Fermi surface, the phonons and their coupling were interpolated onto a much denser mesh.", "Spin fluctuations are left out, and if they are strong here they would lower the transition, or remove it.", "Our own script gets the gap at 0 K, which is Δ and not 2Δ, from the isotropic transition by Mitrović's fit, the coherence length from that gap, and the penetration depth from λ and the plasma energy, as means over directions for a crystal without defects."], "caution": "Some of these results are doubtful; see the notes after them.", "structure": {"cell": {"a": 3.566}, "sites": [["Y", "1a", 0, 0, 0], ["Zn", "1b", 0.5, 0.5, 0.5]], "relaxed_in": "r²SCAN", "starting_structure": "a measured one from the Crystallography Open Database"}, "values": {"electron_phonon_coupling_lambda": 0.54, "lambda_by_the_element_that_moves": {"Y": 0.27, "Zn": 0.27}, "three_lowest_branches_share_of_lambda_percent": 54, "most_strongly_coupled_share_of_the_zone_that_gives_half_of_lambda_percent": 37, "superconducting_temperature_K": 1.4, "superconducting_temperature_at_other_mu_star_K": {"0.10": 2.2, "0.16": 0.76}, "superconducting_temperature_anisotropic_K": 1.7, "superconducting_temperature_by_mcmillans_formula_K": 1.5, "superconducting_temperature_by_allen_and_dynes_formula_K": 1.6, "superconducting_gap_meV": 0.21, "gap_spread_percent": 56, "london_penetration_depth_nm": 54, "coherence_length_nm": 290, "sommerfeld_coefficient_with_phonon_enhancement_mJ_per_K2_per_mol_of_formula_units": 6.7, "states_of_both_spins_at_fermi_level_per_eV_per_atom": 0.92, "plasma_energy_eV": 4.5, "root_mean_square_fermi_speed_1e6_m_per_s": 0.44, "coupling_weighted_logarithmic_mean_phonon_energy_meV": 13, "coupling_weighted_root_mean_square_phonon_energy_meV": 14, "lambda_times_mean_square_phonon_energy_meV2": 110, "phonon_energy_below_which_half_of_lambda_lies_meV": 14, "highest_phonon_energy_meV": 22}, "measured": ["Measured: superconducting temperature 0.33 K."], "ground_state": {"method": "r²SCAN", "program": "dft", "energy_above_hull_meV_per_atom": 0, "magnetic_order": "none"}, "notes_on_the_results": {"notes": ["The anisotropic transition temperature is from equations that let the gap vary over the Fermi surface, and follow the density of states away from the Fermi level. At a quarter of that temperature, the middle 90% of the states at the Fermi level have gaps of 0.17 to 0.30 meV, a spread of 56% of their mean.", "With an eighth of the points on the mesh for the Fermi surface, λ comes out 1% lower, and the transition within 0.1 K. The full mesh's density of states is within 3% of the converged one. The phonons' own mesh wasn't refined. At q = (0.5, 0, 0) and q = (0.5, 0.5, 0) in the reciprocal axes of the cell that is given, where a distortion would double the primitive cell, the phonons are merely interpolated, so an instability there could be missed."]}, "run_times": {"this_property": ["r²SCAN single point (2 atoms, 256 k-points): 5 s on 4 vCPUs (AMD EPYC).", "r²SCAN relaxation, 2 runs (2 atoms, 2 steps): 8 s (2,048 k-points) and 9 s (4,394 k-points) on 4 vCPUs (AMD EPYC).", "r²SCAN DFPT electron–phonon coupling with its ground state, Boltzmann resistivity and Eliashberg equations (2 atoms, 1,458 k-points, 54-point q-mesh, 27,648-point fine k- and q-mesh): 3.2 min on 16 vCPUs (AMD EPYC).", "Together these used 53 vCPU-minutes."]}}